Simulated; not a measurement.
{"material": "amorphous SiO₂/largely crystalline HfO₂ with an oxide layer of 75% Ca and 25% Sr", "family": "dipole layers between amorphous silica and largely crystalline hafnia", "design": {"dopant": "Sr", "codopant": "Ca", "share": 75}, "added_cations_1e14_per_cm2": {"Ca": 5.44, "Sr": 1.81}, "method": "Learned potentials made this structure. NEP89 quenched the two films, and PET-MAD relaxed them, and then, with every mass set to 25 u, melted the middle of the stack at 5000 K, held it at 3200 K for 4.5 ps, cooled it to 1400 K in 9 ps and then to 100 K, and relaxed it. r²SCAN at 500 eV (PAW, Γ point, dipole correction) then relaxed it for up to 12 steps, towards 0.12 eV/Å. Atoms tagged 0 stayed where the potentials put them, and those tagged 2 moved as one body. The undoped stacks' and crystalline oxides' values were calculated beforehand in the DFT code, with the same PAW files. A threshold shift is the vacuum step of a blank, which is the same stack with a layer of HfO₂, less this stack's.", "check_against_measurements": "This method missed its check: for six elements, differences between mean shifts were 0.32 V off, where 0.25 was allowed and predicting no change gives 0.44. That supports a large change's direction, and not its size. The other quantities are unchecked. No measured shift was compared for Ca. Measured with Sr alone, in other stacks: the most negative of five caps of unknown dose (Kirsch et al., Applied Physics Letters, 2008), whose shifts were 0.25 to 0.6 V in size (Sivasubramani et al., VLSI Symposium 2007).", "limits": "There is no silicon channel, gate metal or fixed charge, and the layer was put at the interface by hand. The potentials have no explicit long-range electrostatics. PET-MAD's energies favour large dipoles more than r²SCAN's do, so it probably exaggerates differences between layers. The slab's free faces can set its gap. The melt's height is fixed by an assumed volume for each oxide, which the added thickness mostly repeats.", "note": "This is one small glass. Its step scatters from glass to glass by 0.6 to 1.2 V, depending on the layer, so only the mean of many is a prediction. A state's shares are as the DFT code divides it among the atoms, and another division would give other shares.", "zero_of_the_shifts": "The blank only adds HfO₂ to HfO₂, which should shift nothing, yet its vacuum step lies 0.26 ± 0.05 V from that of the stack with no layer, for an unknown cause. So the zero of these shifts is unsure by about that much, and those from the blank were mostly more negative than the measured ones.", "threshold_shift_of_all_cells_V": {"mean": -0.994, "standard_error": 0.088, "cells": 128, "mean_from_the_stack_with_no_layer": -0.729}, "r2SCAN": {"vacuum_step_hafnia_less_silica_eV": -0.888, "slab_gap_eV": 3.739, "highest_filled_state_shares": {"O": 0.93, "Si": 0.0, "Hf": 0.04, "Ca": 0.02, "Sr": 0.01}, "lowest_empty_state_shares": {"O": 0.39, "Si": 0.0, "Hf": 0.61, "Ca": 0.0, "Sr": 0.0}, "threshold_shift_V": -1.035, "largest_force_left_eV_per_angstrom": 1.79, "dopants": {"Ca": {"effective_coordination_number": 4.65, "oxygen_bond_angstrom": 2.347, "share_of_its_oxygens_on_Si": 0.68, "share_of_its_oxygens_on_Hf": 0.48}, "Sr": {"effective_coordination_number": 4.79, "oxygen_bond_angstrom": 2.475, "share_of_its_oxygens_on_Si": 0.8, "share_of_its_oxygens_on_Hf": 0.2}}, "Si_O_Si_bridges": 41, "oxygens_on_one_Si": 14, "O_O_bonds": 0}, "structure_from_the_learned_potentials": {"cell_angstrom": [10.5, 10.5, 29.0], "elements": "O O O O O Si O Si O O O O Si O Si O Si O Si O O O O Si O Si Si Si O Si O O O Si O Si Si O Si Si O O Si O O Si O Si O O O O O O O Si Si O O O O Si O O O O O O Si O O Si O O O O Hf O Hf Hf Hf Hf O O O O O O O Hf O O O O O O Hf O Hf Hf O O O O O O Hf O O O O Hf O Hf O O O Hf O Hf O O O O Hf O O O O O Hf Hf Hf O O Hf Hf O O Hf O Hf Hf Hf O O Ca O Sr Ca O O Ca Sr Ca O Ca O O Ca", "tags": "1110100010101001100111111110100100011111110100100011001110100000010000101121112222212122212111212212111121221121212122222211221222121111121121121111111111111111", "positions_angstrom": [[3.466, 2.151, 9.825], [2.635, 7.904, 10.375], [6.633, 6.718, 12.516], [7.817, 4.798, 8.254], [0.948, 2.157, 14.118], [1.522, 1.25, 6.504], [5.402, 3.393, 7.998], [4.64, 0.647, 6.635], [6.365, 0.092, 13.17], [2.52, 8.545, 5.684], [3.628, 4.535, 10.024], [1.077, 5.396, 6.984], [4.194, 0.757, 9.63], [9.558, 6.74, 8.216], [8.636, 4.002, 7.098], [9.563, 1.112, 9.757], [3.864, 7.831, 11.569], [3.071, 0.876, 6.39], [10.462, 2.067, 8.857], [4.028, 9.242, 12.479], [0.9, 8.208, 14.146], [7.504, 6.756, 9.921], [4.099, 1.146, 13.633], [9.163, 4.787, 11.957], [0.752, 1.213, 11.754], [0.804, 6.97, 15.188], [4.846, 0.171, 12.563], [1.106, 8.886, 6.401], [9.484, 5.114, 10.347], [4.436, 5.568, 6.002], [0.708, 10.421, 5.941], [7.752, 4.066, 12.22], [4.964, 9.688, 6.001], [10.241, 6.297, 6.796], [1.336, 2.779, 5.898], [7.77, 9.872, 12.682], [2.452, 3.277, 10.34], [8.711, 0.672, 12.23], [4.568, 2.41, 14.704], [9.995, 0.358, 11.18], [3.544, 6.631, 12.567], [10.222, 3.62, 12.395], [2.011, 4.146, 6.53], [10.318, 9.33, 11.135], [1.316, 8.785, 8.028], [4.153, 4.334, 8.482], [0.947, 3.099, 9.774], [5.995, 3.208, 6.473], [0.04, 7.7, 6.018], [4.352, 5.691, 7.623], [9.433, 6.153, 12.753], [8.46, 9.171, 13.919], [7.597, 3.036, 6.368], [9.241, 5.176, 6.129], [2.985, 10.221, 9.531], [0.951, 2.596, 12.609], [6.748, 7.524, 11.146], [9.753, 3.099, 7.839], [5.191, 7.698, 10.629], [5.626, 4.54, 5.608], [3.855, 8.33, 7.923], [4.02, 8.399, 6.293], [4.667, 7.1, 5.557], [5.421, 1.825, 5.869], [1.115, 1.322, 8.049], [5.056, 0.615, 10.994], [2.792, 3.655, 7.884], [5.012, 0.698, 8.219], [2.661, 8.774, 8.945], [3.067, 4.83, 5.488], [2.316, 3.31, 11.956], [8.626, 5.834, 9.184], [4.032, 5.485, 17.754], [6.024, 3.179, 18.904], [2.228, 1.995, 23.51], [2.174, 7.256, 16.146], [4.035, 9.272, 19.454], [5.822, 8.289, 19.431], [7.478, 8.393, 23.083], [2.226, 5.806, 21.988], [0.478, 8.394, 23.086], [0.478, 3.142, 23.085], [7.478, 6.92, 21.695], [9.233, 0.32, 19.861], [0.477, 9.644, 21.501], [7.419, 0.596, 17.925], [0.478, 1.671, 21.696], [5.729, 7.248, 23.509], [0.478, 4.394, 21.503], [5.789, 6.986, 17.648], [9.226, 9.687, 23.456], [3.923, 7.993, 17.838], [3.627, 2.531, 18.45], [0.523, 7.954, 18.011], [9.227, 1.995, 23.509], [9.003, 3.16, 19.044], [3.978, 8.392, 23.086], [7.477, 1.67, 21.695], [5.511, 1.441, 17.984], [5.727, 5.806, 21.987], [9.273, 5.607, 19.791], [0.841, 2.682, 18.053], [5.731, 5.556, 19.865], [9.787, 6.976, 15.903], [2.227, 7.246, 23.512], [9.132, 8.289, 19.572], [5.727, 0.557, 21.985], [9.228, 7.246, 23.511], [5.671, 0.328, 19.856], [2.271, 8.149, 19.746], [3.976, 4.392, 21.504], [0.41, 9.364, 19.442], [7.477, 9.643, 21.499], [2.24, 6.814, 18.175], [3.976, 9.642, 21.502], [2.214, 0.42, 16.08], [2.225, 9.688, 23.46], [2.227, 0.557, 21.986], [0.478, 6.92, 21.696], [9.228, 0.558, 21.984], [5.728, 1.997, 23.51], [5.727, 4.438, 23.462], [7.574, 8.193, 17.592], [0.502, 5.429, 17.779], [7.478, 3.142, 23.086], [3.978, 1.67, 21.696], [0.265, 0.112, 17.811], [3.977, 6.919, 21.699], [7.475, 4.393, 21.502], [2.225, 4.437, 23.462], [7.476, 4.484, 19.376], [9.228, 5.807, 21.986], [7.485, 9.507, 19.315], [4.066, 0.004, 17.843], [7.494, 5.628, 17.743], [2.198, 1.116, 17.875], [4.16, 4.278, 19.297], [9.227, 4.436, 23.459], [2.174, 0.229, 19.764], [9.293, 1.511, 17.871], [5.728, 9.688, 23.459], [0.337, 4.233, 19.3], [9.228, 6.968, 17.92], [3.978, 3.142, 23.087], [1.235, 5.513, 14.644], [3.409, 3.453, 15.124], [3.601, 9.194, 15.84], [5.735, 3.206, 13.902], [0.112, 10.455, 14.866], [7.944, 7.056, 14.343], [2.247, 5.206, 19.742], [9.173, 1.936, 15.986], [3.598, 5.775, 14.847], [5.437, 4.675, 12.032], [1.137, 3.592, 15.726], [7.412, 8.988, 11.37], [0.604, 7.51, 12.042], [5.473, 7.146, 15.752], [5.279, 1.705, 16.021], [7.864, 2.457, 13.839]]}, "structure_after_r2SCAN": {"cell_angstrom": [10.5, 10.5, 29.0], "elements": "O O O O O Si O Si O O O O Si O Si O Si O Si O O O O Si O Si Si Si O Si O O O Si O Si Si O Si Si O O Si O O Si O Si O O O O O O O Si Si O O O O Si O O O O O O Si O O Si O O O O Hf O Hf Hf Hf Hf O O O O O O O Hf O O O O O O Hf O Hf Hf O O O O O O Hf O O O O Hf O Hf O O O Hf O Hf O O O O Hf O O O O O Hf Hf Hf O O Hf Hf O O Hf O Hf Hf Hf O O Ca O Sr Ca O O Ca Sr Ca O Ca O O Ca", "tags": "1110100010101001100111111110100100011111110100100011001110100000010000101121112222212122212111212212111121221121212122222211221222121111121121121111111111111111", "positions_angstrom": [[3.505, 2.145, 9.849], [2.624, 7.866, 10.348], [6.722, 6.72, 12.353], [7.817, 4.798, 8.254], [0.966, 1.91, 14.016], [1.522, 1.25, 6.504], [5.402, 3.393, 7.998], [4.64, 0.647, 6.635], [6.382, 0.043, 13.127], [2.52, 8.545, 5.684], [3.594, 4.533, 10.014], [1.077, 5.396, 6.984], [4.192, 0.739, 9.606], [9.558, 6.74, 8.216], [8.636, 4.002, 7.098], [9.486, 1.123, 9.678], [3.877, 7.752, 11.512], [3.071, 0.876, 6.39], [10.462, 2.067, 8.857], [4.098, 9.153, 12.446], [1.107, 7.928, 13.553], [7.518, 6.831, 9.797], [4.103, 1.151, 13.349], [9.121, 4.635, 12.0], [0.749, 1.092, 11.6], [1.018, 6.722, 14.624], [4.902, 0.09, 12.436], [1.106, 8.886, 6.401], [9.4, 5.076, 10.375], [4.436, 5.568, 6.002], [0.708, 10.421, 5.941], [7.684, 3.98, 12.346], [4.964, 9.688, 6.001], [10.241, 6.297, 6.796], [1.336, 2.779, 5.898], [7.79, 9.837, 12.593], [2.456, 3.249, 10.345], [8.729, 0.608, 12.14], [4.416, 2.245, 14.573], [9.943, 0.296, 11.041], [3.706, 6.525, 12.488], [10.174, 3.441, 12.319], [2.011, 4.146, 6.53], [10.235, 9.268, 10.903], [1.316, 8.785, 8.028], [4.153, 4.334, 8.482], [0.954, 3.104, 9.752], [5.995, 3.208, 6.473], [0.04, 7.7, 6.018], [4.352, 5.691, 7.623], [9.464, 5.994, 12.759], [8.502, 9.066, 13.766], [7.597, 3.036, 6.368], [9.241, 5.176, 6.129], [2.967, 10.219, 9.535], [0.917, 2.434, 12.533], [6.741, 7.565, 11.019], [9.753, 3.099, 7.839], [5.176, 7.684, 10.519], [5.626, 4.54, 5.608], [3.855, 8.33, 7.923], [4.02, 8.399, 6.293], [4.667, 7.1, 5.557], [5.421, 1.825, 5.869], [1.115, 1.322, 8.049], [5.14, 0.506, 10.888], [2.792, 3.655, 7.884], [5.012, 0.698, 8.219], [2.661, 8.774, 8.945], [3.067, 4.83, 5.488], [2.275, 3.214, 11.947], [8.626, 5.834, 9.184], [4.22, 5.32, 17.12], [6.294, 3.158, 18.272], [2.477, 1.95, 22.893], [2.373, 7.011, 15.598], [4.199, 9.28, 18.807], [6.029, 8.279, 18.847], [7.726, 8.348, 22.466], [2.475, 5.762, 21.371], [0.726, 8.349, 22.469], [0.726, 3.098, 22.468], [7.727, 6.875, 21.078], [9.505, 0.293, 19.257], [0.726, 9.6, 20.884], [7.676, 0.478, 17.342], [0.727, 1.626, 21.079], [5.977, 7.203, 22.892], [0.727, 4.349, 20.886], [6.018, 6.872, 17.218], [9.474, 9.642, 22.84], [4.132, 7.872, 17.308], [3.928, 2.376, 18.026], [0.78, 7.934, 17.407], [9.475, 1.95, 22.892], [9.258, 3.089, 18.69], [4.227, 8.348, 22.47], [7.725, 1.625, 21.078], [5.785, 1.36, 17.492], [5.975, 5.761, 21.37], [9.52, 5.579, 19.2], [1.004, 2.594, 17.533], [5.973, 5.537, 19.209], [10.044, 6.821, 15.401], [2.476, 7.201, 22.895], [9.412, 8.275, 18.98], [5.975, 0.512, 21.368], [9.476, 7.201, 22.894], [5.922, 0.289, 19.268], [2.478, 8.127, 19.182], [4.224, 4.348, 20.887], [0.701, 9.407, 18.775], [7.726, 9.599, 20.883], [2.441, 6.748, 17.645], [4.224, 9.598, 20.885], [2.489, -0.182, 15.482], [2.474, 9.643, 22.843], [2.475, 0.513, 21.369], [0.726, 6.876, 21.08], [9.476, 0.513, 21.367], [5.976, 1.952, 22.893], [5.975, 4.393, 22.845], [7.808, 8.066, 17.036], [0.709, 5.339, 17.24], [7.726, 3.097, 22.469], [4.226, 1.626, 21.08], [0.438, 0.128, 17.075], [4.226, 6.874, 21.082], [7.724, 4.348, 20.886], [2.473, 4.392, 22.846], [7.737, 4.432, 18.776], [9.476, 5.762, 21.37], [7.732, 9.405, 18.71], [4.363, -0.028, 17.183], [7.776, 5.53, 17.123], [2.495, 1.118, 16.942], [4.4, 4.167, 18.704], [9.475, 4.391, 22.842], [2.416, 0.212, 19.004], [9.496, 1.508, 17.436], [5.976, 9.643, 22.842], [0.59, 4.139, 18.767], [9.504, 6.897, 17.407], [4.226, 3.097, 22.47], [1.43, 5.226, 14.177], [3.138, 2.596, 15.571], [3.913, 8.697, 15.102], [5.06, 3.561, 13.869], [0.335, 10.056, 14.465], [7.941, 6.963, 14.255], [2.494, 5.167, 19.162], [9.087, 2.412, 15.735], [3.702, 5.261, 14.738], [5.435, 4.746, 11.869], [0.541, 3.62, 15.388], [7.35, 9.043, 11.248], [0.405, 7.322, 11.582], [5.711, 7.006, 15.313], [5.685, 1.668, 15.457], [7.522, 2.432, 14.056]]}, "run_times": ["melt and quench of 2 cells with the learned potential PET-MAD, 64 runs (160 atoms): 1,913 to 5,039 s each on 4 vCPUs (AMD EPYC, Intel Xeon).", "r²SCAN relaxation, 128 runs (160 atoms): 140 to 830 s each on 16 vCPUs (AMD EPYC, Intel Xeon).", "HSE06 single point, 4 runs (160 atoms): 437 to 638 s each on 16 vCPUs (AMD EPYC)."]}